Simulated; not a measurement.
{"formula": "NaPu2F8", "space_group": "P-1", "property": "relaxed structure and formation energy", "method": {"name": "r²SCAN", "program": "dft", "known_error": "On compounds of Pa to Cm in our tests, with or without rVV10, it missed over 50 measured formation enthalpies by 0.07 to 0.08 eV per atom and 147 volumes by 2.2% on average."}, "notes": ["A learned potential took the relaxation's first steps, and DFT finished it. No distortion of lower symmetry was looked for, except any that an order of spins or orbitals brings, so the crystal may be unstable against one.", "The values with spin–orbit coupling rest on a further run, with no atom moved and the spins started along c. All the others leave it out. With Pa to Cm we haven't tested the coupling's effect on the formation energy against measurement, and it can differ much between functionals and between programs.", "The hull is built from a list of measured and predicted phases of these elements, in the same method. Most of those were relaxed by a learned potential and then loosely by DFT, which in a few left the potential's cell as it was.", "In our tests the cohesive energies of Th to Cm missed by up to 1 eV per atom.", "The density takes Pu's mass number as 244.", "The states at the Fermi level are averaged over about 0.1 eV.", "A label such as F1 counts that element's sites, in the structure's order.", "The formation energy is relative to bcc Na, distorted δ-Pu (not its usual form, antiferromagnetic in r²SCAN, unlike the real metal) and F₂ molecules.", "A partly filled 5f shell has several states in r²SCAN, and a calculation can end in one that is up to 0.1 eV per atom above the lowest, with another gap and another ranking of the magnetic orders. An order of the 5f electrons can distort a crystal far more here than it really does: in our tests it strained a cubic one by 3.5%.", "The moments on plutonium are the spins alone, without the orbital moment, which opposes the spin and is usually as large or larger. The real moments on plutonium, and their order, may be quite different, or they may vanish.", "Plutonium has no stable isotope, so this crystal is radioactive.", "r²SCAN can give a metal moments that are too large, or that the real one lacks, and can choose the wrong order."], "caution": "Some of these results are doubtful; see the notes after them.", "values": {"formation_energy_eV_per_atom": -3.873, "energy_above_hull_meV_per_atom": 0, "cohesive_energy_eV_per_atom": 5.2, "band_gap_eV": 0.0, "states_at_fermi_level_per_eV_per_atom": 0.66, "unenhanced_sommerfeld_coefficient_mJ_per_K2_per_mol_of_atoms": 1.56, "density_g_per_cm3": 7.28, "volume_Å3_per_atom": 13.75, "magnetic_order": "ferromagnetic", "kind_of_order_is_decided_in_this_method": false, "net_moment_μB_per_formula_unit": 9.0, "formation_energy_with_spin_orbit_eV_per_atom": -3.875, "band_gap_with_spin_orbit_eV": 0.0, "states_at_fermi_level_with_spin_orbit_per_eV_per_atom": 0.68, "dimensions_of_bonding": 3, "is_polar": false, "nearest_neighbours_Å": {"Pu–F": 2.27, "Na–F": 2.3}, "neighbours": {"Na": "6 F (2 at 2.30, 2 at 2.33 and 2 at 2.41 Å)", "Pu": "9 F at 2.27 to 2.45 Å", "F1": "2 Pu at 2.27 and 2.42 Å and 1 Na at 2.41 Å", "F2": "3 Pu (1 at 2.40, 1 at 2.42 and 1 at 2.45 Å)", "F3": "2 Pu at 2.31 and 2.35 Å and 1 Na at 2.33 Å", "F4": "2 Pu at 2.28 and 2.40 Å and 1 Na at 2.30 Å"}, "shortest_distances_of_other_pairs_Å": {"Na–Pu": 3.58, "Pu–Pu": 3.92}, "lowest_mixture_of_other_formulas": [{"formula": "PuF3", "space_group": "P6_3cm", "share_of_atoms": 0.364, "formation_energy_eV_per_atom": -4.194, "structure_is_by_analogy": true}, {"formula": "NaPu2F9", "space_group": "Cc", "share_of_atoms": 0.364, "formation_energy_eV_per_atom": -3.781, "structure_is_by_analogy": true}, {"formula": "Na2PuF6", "space_group": "P-3", "share_of_atoms": 0.273, "formation_energy_eV_per_atom": -3.555, "structure_is_by_analogy": true}], "energy_above_that_mixture_meV_per_atom": -3}, "structure": {"cell": {"a": 4.085, "b": 6.367, "c": 6.632, "alpha": 105.11, "beta": 107.64, "gamma": 101.55}, "sites": [["Na", "1a", 0, 0, 0], ["Pu", "2i", 0.2708, 0.3225, 0.6772], ["F", "2i", 0.1309, 0.9302, 0.6621], ["F", "2i", 0.2035, 0.5041, 0.3942], ["F", "2i", 0.2267, 0.7992, 0.2285], ["F", "2i", 0.4401, 0.3228, 0.057]], "relaxed_in": "r²SCAN", "before_relaxation": {"source": "a calculated one from the Alexandria database", "space_group": "C2/m", "cell": {"a": 11.217, "b": 7.339, "c": 4.113, "beta": 109.3}, "sites": [["Na", "2a", 0, 0, 0], ["Pu", "4i", 0.3236, 0, 0.581], ["F", "4i", 0.2146, 0, 0.9752], ["F", "4i", 0.4419, 0, 0.195], ["F", "8j", 0.1336, 0.2008, 0.3911]]}}, "notes_on_the_results": {"notes": ["The crystal's relaxation began in space group C2/m with 11 atoms in the primitive cell, and didn't keep that symmetry.", "Through its 6 F, Na shares faces with 2 Pu, and corners with 6 Pu. Through its 9 F, Pu shares a face with 1 Na, edges with 6 Pu, and corners with 3 Na.", "No other structure of this formula was found to lie lower.", "The magnetic order is undecided, since an order that lay near or below parallel spins in rougher runs has no final run on this structure.", "Any gap is under 0.05 eV. Its Fermi level lies about 0.1 eV above a gap of about 1.1 eV, with 1 electron between them for every 11 atoms, and about 0.1 eV below a gap of about 0.4 eV, with 1 hole between them for every 11 atoms. r²SCAN puts the filled 5f levels of plutonium too high and the empty ones too low, which can close a gap, and then makes its magnetic order unreliable. Such salts are usually insulators, so the real crystal may well have a gap."]}, "run_times": {"relaxation_and_ground_state": ["The learned potential PET-OMat, first guess at the structure, which DFT may not use (11 atoms): 11 s on 4 vCPUs (AMD EPYC).", "r²SCAN single point, 6 runs (11 atoms, spin-polarised): from 45 s (60 k-points) to 1.7 min (135 k-points, light settings) on 4 vCPUs (Intel Xeon), summing to 6.8 min.", "r²SCAN single point, 19 runs (spin-polarised): from 12 s (22 atoms, 72 k-points, light settings) to 7.9 min (22 atoms, 300 k-points) on 16 vCPUs, summing to 25 min.", "r²SCAN relaxation, 7 runs (spin-polarised): from 65 s (22 atoms, 126 k-points, 4 steps) to 17 min (22 atoms, 144 k-points, 14 steps) on 16 vCPUs, summing to 35 min.", "r²SCAN single point with band energies, 3 runs (11 atoms, 672 k-points, spin-polarised): from 64 s to 3.0 min (both of those: bands at 379 k-points) on 16 vCPUs, summing to 5.2 min.", "r²SCAN single point with density of states (11 atoms, 140 k-points, 1,120-point k-mesh for the density of states, spin-polarised): 29 s on 16 vCPUs (AMD EPYC).", "r²SCAN+SOC single point with density of states (11 atoms, 140 k-points, 1,120-point k-mesh for the density of states): 2.9 min on 16 vCPUs (AMD EPYC).", "Together these used 19 vCPU-hours."]}}